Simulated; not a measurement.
{"material": "Rh(111) on Ta₂O₅(111) (B-type pentoxide structure)", "family": "metal films on oxides and halides", "design": {"metal": "Rh(111)", "substrate": "Ta2O5(111)"}, "interface": "Rh(111) on Ta₂O₅(111) (B-type pentoxide structure)", "metal_structure": "fcc", "model": "A clean film on a clean face, at 0 K. It is strained to a common cell with at least six of its atoms to a layer, and never to a smaller one or a multiple of that, even where the two lattices match, so it usually meets the face at many different sites. The work of adhesion is the work to part them, or twice the metal's surface energy if that is less. The contact angle follows from it by the Young–Dupré equation.", "method": "r²SCAN+rVV10 with PAW at 450 eV, in the DFT code. The learned potential PET-MAD searched for the face's reconstruction and the film's placing, and DFT relaxed the lowest that it found, with the ceramic's lower half held and the film's outer layers rigid. There is no dipole correction. Each material's crystal and surface energy, and an insulator's band edges, were calculated once beforehand, and aren't among this design's timed runs.", "check_against_measurements": {"summary": "The work of adhesion was compared with published wetting, mostly read at second hand (Harding 1970, Ogino 1973, Li 1992, Gladkikh 2015, and others). Nearly all is of liquid drops, whose works were divided by 0.78, the median ratio of the liquids' measured tensions to the calculated surface energies. On 46 pairs, changes were 0.73 J/m² off, against 0.84 for predicting none, but changes of substrate alone were no better than predicting none, and Fe, Co and Ni on silica came out about 1 J/m² too low. So the least change is supported only for a change of metal. A single contact angle, fitted to all pairs, does better, at 0.60. Pairs that reacted in the laboratory were left out, though some are allowed here, such as Ti on MgO. The angle was not scored, and the height and the barrier are unchecked. Three pairs that were found later, on Y₂O₃ and BaTiO₃, were missed by 0.4 to 0.6 J/m², and leave those figures nearly as they are. Only 16 of the listed crystals were compared, so the rest are unchecked, as are films of Sb, Bi and compounds.", "properties": {"work of adhesion": {"bar": "missed, with an error in a change of 0.73 J/m² where at most 0.45 was allowed, and 73% of signs right where 80% were needed", "least_change_taken_as_resolved": "0.8 J/m²"}}, "failed": {"a work of adhesion's change between two substrates": "an error in a change of 0.68 J/m², against a bar of 0.45 and 0.60 for predicting no change"}}, "warnings": ["There is no Hubbard U, and no spin unless the metal is a magnet, so electrons that pass to the oxide's cations are poorly described."], "work_of_adhesion_J_per_m2": 1.4, "work_to_part_J_per_m2": 1.4, "work_to_part_before_sides_relax_J_per_m2": 2.15, "work_to_part_by_PET_MAD_J_per_m2": 0.82, "given_back_as_sides_relax_J_per_m2": {"film": 0.06, "ceramic": 0.69}, "contact_angle_degrees": 119, "metal_surface_energy_J_per_m2": 2.67, "ceramic_surface_energy_mean_of_both_faces_J_per_m2": 1.17, "first_layer_above_highest_ceramic_atom_angstrom": 1.89, "first_layer_to_nearest_ceramic_atom": {"Rh–O": {"least_angstrom": 1.96, "mean_angstrom": 2.53, "film_atoms": 8, "film_atoms_near_the_least": 4, "near_means_within_angstrom": 0.35}, "Rh–Ta": {"least_angstrom": 2.76, "mean_angstrom": 3.24, "film_atoms": 8, "film_atoms_near_the_least": 4, "near_means_within_angstrom": 0.35}}, "in_the_top_angstrom_of_a_cell_of_the_bare_face": "5 O and 2 Ta", "area_angstrom2": 50.1, "film_principal_strains": [0.0597, -0.0496], "angle_as_laid_between_film_shortest_in_plane_bond_and_face_shortest_repeat_degrees": 20.1, "k_mesh": [4, 4, 1], "electron_barrier_with_HSE06_edges_eV": 1.36, "ceramic_HSE06_gap_on_its_mesh_eV": 4.79, "barrier_range_over_the_middle_atoms_eV": 0.44, "barrier_definition": "The bulk's HSE06 conduction edge, lined up on the electrostatic potential at the slab's middle atoms, less the slab's r²SCAN+rVV10 Fermi level. The range is the span of those atoms' line-ups. That span is between single sites of a thin, relaxed slab, and isn't the mean's error. In 173 test designs the innermost atoms alone moved the mean by at most about 0.25 eV.", "bulk_HSE06_and_r2SCAN_edges_seconds_on_16_CPUs": 100, "crystals": ["Ta₂O₅ is indexed in C2/c, with a = 12.782 Å, b = 4.846 Å, c = 5.512 Å, β = 104.2°, as DFT relaxed it. It started from the Crystallography Open Database's entry 1528678, of Nb2O5, which PET-MAD relaxed first."], "structure_relaxed_by_PET_MAD": {"cell_angstrom": [[6.835, 0.0, 0.0], [-0.453, 7.325, 0.0], [0.0, 0.0, 28.757]], "elements": ["O", "O", "O", "Ta", "O", "Ta", "O", "O", "Ta", "O", "Ta", "O", "O", "O", "O", "O", "O", "Ta", "O", "Ta", "O", "O", "Ta", "O", "Ta", "O", "O", "O", "O", "O", "O", "Ta", "O", "Ta", "O", "O", "Ta", "O", "Ta", "O", "O", "O", "Rh", "Rh", "Rh", "Rh", "Rh", "Rh", "Rh", "Rh", "Rh", "Rh", "Rh", "Rh", "Rh", "Rh", "Rh", "Rh", "Rh", "Rh", "Rh", "Rh", "Rh", "Rh", "Rh", "Rh", "Rh", "Rh", "Rh", "Rh", "Rh", "Rh", "Rh", "Rh"], "positions_angstrom": [[2.643, 1.044, 5.5], [0.061, 6.979, 5.936], [0.587, 2.85, 6.247], [2.49, 2.67, 6.421], [4.475, 2.781, 6.409], [2.071, 6.576, 6.381], [2.413, 4.797, 5.952], [5.806, 4.953, 7.202], [5.96, 3.128, 7.468], [3.934, 6.97, 7.013], [5.79, 6.835, 7.433], [1.188, 6.394, 7.989], [2.382, 2.05, 8.139], [6.637, 1.28, 8.318], [0.588, 3.772, 9.036], [4.845, 3.111, 9.109], [5.779, 6.126, 9.492], [1.007, 5.528, 9.813], [2.915, 5.445, 9.83], [1.219, 1.891, 9.84], [1.555, 0.135, 10.263], [4.431, 0.711, 10.404], [4.344, 6.275, 10.792], [2.621, 2.694, 10.848], [4.541, 2.65, 10.825], [6.566, 2.096, 11.127], [0.662, 5.032, 11.59], [4.935, 4.39, 11.671], [5.676, 6.855, 12.302], [3.083, 6.169, 12.405], [4.52, 1.859, 12.894], [6.538, 1.289, 13.155], [1.638, 1.238, 13.243], [6.368, 4.998, 13.19], [6.63, 3.222, 13.631], [2.637, 3.708, 14.064], [3.105, 1.904, 14.164], [0.89, 5.761, 14.305], [2.906, 5.637, 14.12], [4.826, 5.249, 14.424], [6.243, 0.717, 14.82], [3.094, 7.419, 14.847], [1.817, 1.494, 16.785], [6.159, 0.506, 16.776], [3.602, -0.398, 16.824], [2.468, 4.103, 16.773], [-0.046, 3.227, 16.786], [4.297, 2.324, 16.722], [0.646, 5.922, 16.686], [4.959, 5.02, 16.617], [3.293, 1.116, 18.957], [0.781, 0.133, 18.907], [5.12, -0.732, 18.893], [4.011, 3.861, 18.896], [1.468, 2.936, 18.957], [5.817, 1.994, 18.941], [2.169, 5.669, 18.895], [-0.346, 4.779, 18.882], [4.807, 0.785, 21.069], [2.301, -0.131, 21.069], [-0.206, -1.046, 21.069], [5.492, 3.532, 21.069], [2.985, 2.616, 21.069], [0.479, 1.701, 21.069], [3.67, 5.363, 21.069], [1.163, 4.448, 21.069], [1.922, 1.395, 23.256], [6.25, 0.48, 23.256], [3.743, -0.436, 23.256], [2.606, 4.142, 23.256], [0.1, 3.227, 23.256], [4.428, 2.311, 23.256], [0.784, 5.974, 23.256], [5.112, 5.058, 23.256]]}, "structure_relaxed_by_DFT": {"cell_angstrom": [[6.835, 0.0, 0.0], [-0.453, 7.325, 0.0], [0.0, 0.0, 28.757]], "elements": ["O", "O", "O", "Ta", "O", "Ta", "O", "O", "Ta", "O", "Ta", "O", "O", "O", "O", "O", "O", "Ta", "O", "Ta", "O", "O", "Ta", "O", "Ta", "O", "O", "O", "O", "O", "O", "Ta", "O", "Ta", "O", "O", "Ta", "O", "Ta", "O", "O", "O", "Rh", "Rh", "Rh", "Rh", "Rh", "Rh", "Rh", "Rh", "Rh", "Rh", "Rh", "Rh", "Rh", "Rh", "Rh", "Rh", "Rh", "Rh", "Rh", "Rh", "Rh", "Rh", "Rh", "Rh", "Rh", "Rh", "Rh", "Rh", "Rh", "Rh", "Rh", "Rh"], "positions_angstrom": [[2.643, 1.044, 5.5], [0.061, 6.979, 5.936], [0.587, 2.85, 6.247], [2.49, 2.67, 6.421], [4.475, 2.781, 6.409], [2.071, 6.576, 6.381], [2.413, 4.797, 5.952], [5.806, 4.953, 7.202], [5.96, 3.128, 7.468], [3.934, 6.97, 7.013], [5.79, 6.835, 7.433], [1.188, 6.394, 7.989], [2.382, 2.05, 8.139], [6.637, 1.28, 8.318], [0.588, 3.772, 9.036], [4.845, 3.111, 9.109], [5.779, 6.126, 9.492], [1.007, 5.528, 9.813], [2.915, 5.445, 9.83], [1.219, 1.891, 9.84], [1.555, 0.135, 10.263], [4.431, 0.711, 10.404], [4.337, 6.278, 10.813], [2.618, 2.706, 10.84], [4.536, 2.648, 10.842], [6.574, 2.107, 11.104], [0.67, 5.039, 11.581], [4.948, 4.391, 11.655], [5.691, 6.858, 12.275], [3.083, 6.168, 12.375], [4.54, 1.888, 12.869], [6.568, 1.289, 13.136], [1.649, 1.234, 13.248], [6.363, 4.998, 13.189], [6.653, 3.23, 13.626], [2.591, 3.712, 14.061], [3.13, 1.919, 14.185], [0.872, 5.801, 14.298], [2.885, 5.627, 14.105], [4.817, 5.239, 14.37], [6.248, 0.683, 14.773], [3.148, 7.413, 14.757], [1.787, 1.46, 16.706], [6.14, 0.506, 16.722], [3.608, -0.389, 16.722], [2.46, 4.091, 16.671], [-0.052, 3.216, 16.709], [4.288, 2.324, 16.652], [0.658, 5.935, 16.579], [4.973, 5.042, 16.568], [3.283, 1.11, 18.873], [0.78, 0.142, 18.825], [5.104, -0.732, 18.814], [3.998, 3.869, 18.829], [1.469, 2.942, 18.875], [5.805, 2.007, 18.86], [2.157, 5.661, 18.806], [-0.35, 4.783, 18.802], [4.803, 0.802, 20.976], [2.297, -0.114, 20.976], [-0.209, -1.029, 20.976], [5.488, 3.549, 20.976], [2.982, 2.633, 20.976], [0.475, 1.718, 20.976], [3.666, 5.38, 20.976], [1.16, 4.465, 20.976], [1.918, 1.412, 23.163], [6.246, 0.497, 23.163], [3.74, -0.419, 23.163], [2.602, 4.159, 23.163], [0.096, 3.244, 23.163], [4.424, 2.328, 23.163], [0.781, 5.991, 23.163], [5.109, 5.075, 23.163]]}, "notes_on_the_results": {"warnings": ["Relaxed from where they part, the two sides would give 1.47 J/m². The work to part is less, since a side lies lower when it's relaxed as it was first made."]}, "run_times": ["search of a film's placings with PET-MAD (74 atoms): 67 s on 16 vCPUs (AMD EPYC).", "r²SCAN+rVV10 relaxation of a slab, 5 runs (32 to 74 atoms): 24 to 224 s each on 16 vCPUs (AMD EPYC).", "r²SCAN+rVV10 levels of a slab (74 atoms): 40 s on 16 vCPUs (AMD EPYC)."]}